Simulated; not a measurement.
{"subject": "A step of wet etching: the Si–O bond of Si(OH)₂F–OSiH₃, attacked in water by OH⁻, with 1 further water molecule", "context": "The cluster is a free molecule that stands for one site of SiO₂, with no lattice to hold it. The etchant is met in TMAH, KOH and ammonia baths. Clusters and etchants are crossed systematically, so this needn't be a workable etch, and one step's rate isn't a film's etch rate.", "cluster_smiles": "O[Si:1](O)(F)[O:2][SiH3]", "etchant_smiles": "[OH-:3]", "numbered_atoms": "1 is the centre, 2 leaves it, and 3 or an atom like it attacks. Protons on N, O, S and halogens are free to move, so the names are of the starting forms.", "total_charge": -1, "method": {"search": "A learned potential (OrbMol-v2), with a correction for the solvent that we fitted to DFT, searched at random for the complexes, intermediates and saddles, with protons passing directly or by way of the other molecules. It kept only paths on which the named etchant breaks the named bond, though a water may bind the centre too, and which leave the cluster's other bonds whole. So an attack by another of the molecules, on another bond or on a capping group may be faster. Most of that search ran on a quicker network that we taught to copy the potential, which then refined the lowest. All structures are closed shells, so no path by way of radicals, or of the solid's own electrons and holes, was searched.", "structures_and_vibrations": "B3LYP-D4 in PySCF, in a C-PCM continuum of water with SMD's radii (but at least 2 Å for metals), then converged the lowest candidates, followed each saddle downhill to both its ends by relaxations in short steps, and gave the vibrations, by differences of its forces. Its basis is def2-SVP on H to F, and def2-TZVP on heavier atoms without the main groups' f functions, with diffuse functions on N, chalcogens and halogens. Every structure, vibration and energy here is from DFT or beyond. ", "energies": "Final energies are single points by PySCF, in the def2-TZVPD basis with density fitting, in SMD's continuum of water at 25 °C, with SMD18's radii for Br and I and at least 2 Å for each metal. Elements past Kr have def2's scalar-relativistic core potentials, and there is no other relativity, no spin–orbit coupling and no counterpoise correction. The second continuum is C-PCM, with 1.2 times the van der Waals radii (1.32 Å for H, and at least 2.4 Å for metals) and no surface tensions. The values in a vacuum are on the same structures. There most ions with two or more negative charges don't bind their last electrons, which only the basis holds in. CCSD(T) is a composite estimate of its basis limit in a vacuum, with ωB97M-V's solvation energy added: Hartree–Fock in quadruple zeta, MP2's correlation extrapolated from triple and quadruple zeta (both by PySCF), and Psi4's DLPNO-CCSD(T) less its local MP2 in triple zeta, with its normal cut-offs, but for a tight one on pairs and looser ones on triples. The bases are jun-cc-pV(n+d)Z for H, B to F and Al to Cl, cc-pwCVnZ for the d block, and aug-cc-pwCVnZ less its highest diffuse shell for the heavier p block, with core potentials from Cu on. The d block's outer cores and the heavier p block's d shells are correlated, and other cores are frozen. On 14 small reactions of ours, the local approximation was 0.014 eV (0.6% of their mean size) from canonical CCSD(T) on average, and at most 0.04 eV (3%), and bound every complex a little too weakly.", "charges_and_bond_orders": "Charges, Wiberg's bond orders (both in intrinsic atomic orbitals) and frontier levels are ωB97M-V's in SMD. Atoms are numbered by their lines in that point's own structure, and angles are in degrees.", "free_energies": "A free energy adds to each method's energy the zero-point and thermal terms of a rigid rotor and harmonic oscillator, with Grimme's free-rotor entropy for soft modes, at 1 mol/L. Each state is the lowest arrangement that was found for it, with no symmetry number or entropy of conformers, so values are for one bond. Changes of conformer and of hydrogen bonds, the moves of protons away from an intermediate's centre or within the reactants' and products' complexes, and a metal's uptake of water are all taken to be fast.", "barriers_and_rates": "The barrier is the largest rise in free energy along the path, from the separate reactants, their complex, or any intermediate that is reached before that rise's top. B3LYP-D4, with estimated thermal terms, judges which minima off the path are so reached. But where such a minimum seemed deep enough to raise the barrier, and its way in lay within about 30 kJ/mol of that top, ωB97M-V at 25 °C settles it for all methods. Every method's barrier is along the path that is lowest by ωB97M-V, which needn't be its own lowest. Rates are Eyring's, with no tunnelling or recrossing. The continuum is that of pure water at 25 °C at every temperature, which is a rough stand-in for a hot or concentrated bath, and its own entropy is counted in the energy. Bringing molecules together costs a gas's entropy here, so a barrier from the separate reactants probably grows too fast with temperature, by roughly 15 kJ/mol in 100 K, and these rates give no reliable activation energy."}, "known_errors": "These calculations missed their check against measurements, in every method. On 31 measured rates of molecules in water, ωB97M-V's barriers are 13 kJ/mol (17%) off on average, which is over a hundredfold in rate. It orders 49 of 53 clearly different pairs of molecules' rates rightly, but its differences are about as far off as the measured ones are large. Against 19 etch rates of Si, Ge and their compounds, each taken as one site's barrier, it's 27 kJ/mol (30%) off, and orders only 16 of 21 clear pairs rightly, so it doesn't predict selectivities. Its 22 activation energies are 30 kJ/mol (51%) too low on average. No molecule tested an oxidation, fluoride's attack on Si, or any bond of Si or Ge but Si–O, and nothing tested HfO₂, ZrO₂, a low-k film or any III–V compound but AlN. For Si–O bonds, ωB97M-V's barriers are 13 kJ/mol (19%) too high on average for four methylsiloxanes with H₃O⁺ and OH⁻, but 30 (30%) too low against six etch rates of silica. The continuum alone hydrates a small ion too weakly, so with few waters the separate reactants lie too high, by tens of kJ/mol where there are none, and the levels above them are too low. The barrier can still be much higher, with so little water to carry a proton or hydrate the group that leaves. Water's own path also runs in such a bath, so a barrier above water's doesn't mean that this etchant slows the step. In our own tests, three new searches in place of the one, with an earlier and less thorough way of following them up, moved 102 barriers by 4 kJ/mol (6%) on average, 13 of them by over 10, and by at most 26. Converging and vibrating the structures again in a triple-zeta basis on every atom moved 21 smaller cases' barriers by 1.2 kJ/mol (1.4%) on average, and by at most 4. The forces leave out the grid's response. Adding it, on a finer grid, moved 34 structures' free energies by 0.3 kJ/mol on average (0.4% of a typical barrier), and by at most 3.", "separate_reactants": {"about": "The zero of every level is the cluster alone at 1 mol/L, and the etchant together with its waters at 1 mol/L, each in the continuum.", "cluster": {"centre": "Si2", "centre's_charge": 2.03, "centre's_neighbours": [{"atoms": "Si2–O5", "group": "O(Si), which leaves", "length_ang": 1.601, "bond_order": 0.75, "charge": -1.02, "hydrogen_bonds_accepted": 0}, {"atoms": "Si2–O1", "group": "OH", "length_ang": 1.622, "bond_order": 0.77, "charge": -0.91, "hydrogen_bonds_accepted": 0, "angle_from_the_leaving_atom": 113}, {"atoms": "Si2–O3", "group": "OH", "length_ang": 1.62, "bond_order": 0.77, "charge": -0.91, "hydrogen_bonds_accepted": 0, "angle_from_the_leaving_atom": 109}, {"atoms": "Si2–F4", "group": "F", "length_ang": 1.611, "bond_order": 0.62, "charge": -0.59, "hydrogen_bonds_accepted": 0, "angle_from_the_leaving_atom": 107}], "highest_filled_eV": -11.373, "lowest_empty_eV": 0.613, "imaginary_modes_counted_as_real_per_cm": ["38i"]}, "etchant_with_its_waters": {"molecules": "OH⁻ + H₂O", "highest_filled_eV": -9.357}}, "mechanism": "associative: the centre takes a new group, and the bond breaks afterwards", "lowest_path_found": [{"point": "the reactants' complex", "molecules": "Si₂H₄O₃F⁻ + 2 H₂O", "free_energy_at_25_C_kJ_per_mol": {"ωB97M-V": -43.1, "PBE0-D3(BJ)": -45.4, "r²SCAN-D4": -48.1, "LC-ωPBE-D3(BJ)": -38.9, "CCSD(T)": -42.9, "ωB97M-V in C-PCM": -57.1}, "energy_without_thermal_terms_by_ωB97M-V_kJ_per_mol": -102.1, "centre": "Si2", "centre's_charge": 1.91, "centre's_neighbours": [{"atoms": "Si2–O5", "group": "O(Si), which leaves", "length_ang": 1.646, "bond_order": 0.67, "charge": -1.04, "hydrogen_bonds_accepted": 0}, {"atoms": "Si2–O1", "group": "O", "length_ang": 1.568, "bond_order": 1.06, "charge": -1.14, "hydrogen_bonds_accepted": 1, "angle_from_the_leaving_atom": 115}, {"atoms": "Si2–O3", "group": "OH", "length_ang": 1.645, "bond_order": 0.73, "charge": -0.96, "hydrogen_bonds_accepted": 0, "angle_from_the_leaving_atom": 105}, {"atoms": "Si2–F4", "group": "F", "length_ang": 1.641, "bond_order": 0.57, "charge": -0.62, "hydrogen_bonds_accepted": 0, "angle_from_the_leaving_atom": 102}]}, {"point": "saddle 1", "what": "Between the two ends of its descents, Si2–O8 forms and H9 moves from O8 to O1.", "unstable_mode_per_cm": "189i", "that_mode_mostly_changes": ["Si2–O8", "O8–H9"], "free_energy_at_25_C_kJ_per_mol": {"ωB97M-V": 5.2, "PBE0-D3(BJ)": 6.9, "r²SCAN-D4": -0.4, "LC-ωPBE-D3(BJ)": 11.1, "CCSD(T)": 9.7, "ωB97M-V in C-PCM": -13.5}, "energy_without_thermal_terms_by_ωB97M-V_kJ_per_mol": -57.3, "centre": "Si2", "centre's_charge": 1.95, "centre's_neighbours": [{"atoms": "Si2–O5", "group": "O(Si), which leaves", "length_ang": 1.635, "bond_order": 0.7, "charge": -1.02, "hydrogen_bonds_accepted": 0}, {"atoms": "Si2–O1", "group": "OH", "length_ang": 1.644, "bond_order": 0.75, "charge": -0.94, "hydrogen_bonds_accepted": 0, "angle_from_the_leaving_atom": 117}, {"atoms": "Si2–O3", "group": "OH", "length_ang": 1.631, "bond_order": 0.77, "charge": -0.94, "hydrogen_bonds_accepted": 0, "angle_from_the_leaving_atom": 116}, {"atoms": "Si2–F4", "group": "F", "length_ang": 1.641, "bond_order": 0.56, "charge": -0.62, "hydrogen_bonds_accepted": 0, "angle_from_the_leaving_atom": 99}, {"atoms": "Si2–O8", "group": "OH", "length_ang": 2.441, "bond_order": 0.18, "charge": -0.98, "hydrogen_bonds_accepted": 1, "angle_from_the_leaving_atom": 86}], "other_changing_bonds": [{"atoms": "O8–H9", "length_ang": 1.884, "bond_order": 0.07}]}, {"point": "intermediate 1", "what": "an adduct", "molecules": "Si₂H₆O₄F⁻ + H₂O", "free_energy_at_25_C_kJ_per_mol": {"ωB97M-V": -56.1, "PBE0-D3(BJ)": -48.6, "r²SCAN-D4": -54.4, "LC-ωPBE-D3(BJ)": -52.4, "CCSD(T)": -53.9, "ωB97M-V in C-PCM": -70.1}, "energy_without_thermal_terms_by_ωB97M-V_kJ_per_mol": -120.7, "centre": "Si2", "centre's_charge": 1.9, "centre's_neighbours": [{"atoms": "Si2–O5", "group": "O(Si), which leaves", "length_ang": 1.747, "bond_order": 0.52, "charge": -1.02, "hydrogen_bonds_accepted": 1}, {"atoms": "Si2–O1", "group": "OH", "length_ang": 1.683, "bond_order": 0.69, "charge": -0.93, "hydrogen_bonds_accepted": 0, "angle_from_the_leaving_atom": 90}, {"atoms": "Si2–O3", "group": "OH", "length_ang": 1.685, "bond_order": 0.68, "charge": -0.92, "hydrogen_bonds_accepted": 0, "angle_from_the_leaving_atom": 91}, {"atoms": "Si2–F4", "group": "F", "length_ang": 1.771, "bond_order": 0.46, "charge": -0.67, "hydrogen_bonds_accepted": 0, "angle_from_the_leaving_atom": 180}, {"atoms": "Si2–O7", "group": "OH", "length_ang": 1.684, "bond_order": 0.69, "charge": -0.93, "hydrogen_bonds_accepted": 0, "angle_from_the_leaving_atom": 91}]}, {"point": "saddle 2", "what": "Between the two ends of its descents, Si2–O5 breaks.", "unstable_mode_per_cm": "101i", "that_mode_mostly_changes": ["Si2–O5"], "free_energy_at_25_C_kJ_per_mol": {"ωB97M-V": -18.0, "PBE0-D3(BJ)": -17.3, "r²SCAN-D4": -24.7, "LC-ωPBE-D3(BJ)": -11.8, "CCSD(T)": -15.9, "ωB97M-V in C-PCM": -37.2}, "energy_without_thermal_terms_by_ωB97M-V_kJ_per_mol": -80.1, "centre": "Si2", "centre's_charge": 1.96, "centre's_neighbours": [{"atoms": "Si2–O5", "group": "O(Si), which leaves", "length_ang": 2.431, "bond_order": 0.18, "charge": -1.08, "hydrogen_bonds_accepted": 1}, {"atoms": "Si2–O1", "group": "OH", "length_ang": 1.63, "bond_order": 0.77, "charge": -0.94, "hydrogen_bonds_accepted": 0, "angle_from_the_leaving_atom": 85}, {"atoms": "Si2–O3", "group": "OH", "length_ang": 1.645, "bond_order": 0.73, "charge": -0.91, "hydrogen_bonds_accepted": 0, "angle_from_the_leaving_atom": 81}, {"atoms": "Si2–F4", "group": "F", "length_ang": 1.636, "bond_order": 0.57, "charge": -0.62, "hydrogen_bonds_accepted": 0, "angle_from_the_leaving_atom": 175}, {"atoms": "Si2–O7", "group": "OH", "length_ang": 1.646, "bond_order": 0.73, "charge": -0.92, "hydrogen_bonds_accepted": 0, "angle_from_the_leaving_atom": 79}]}, {"point": "the products' complex", "molecules": "SiH₃O₃F + SiH₃O⁻ + H₂O", "free_energy_at_25_C_kJ_per_mol": {"ωB97M-V": -38.8, "PBE0-D3(BJ)": -46.7, "r²SCAN-D4": -52.0, "LC-ωPBE-D3(BJ)": -36.5, "CCSD(T)": -37.7, "ωB97M-V in C-PCM": -56.8}, "energy_without_thermal_terms_by_ωB97M-V_kJ_per_mol": -94.0, "centre": "Si2", "centre's_charge": 1.99, "centre's_neighbours": [{"atoms": "Si2–O5", "group": "O(Si), which leaves", "length_ang": 3.569, "bond_order": 0, "charge": -1.06, "hydrogen_bonds_accepted": 2}, {"atoms": "Si2–O1", "group": "OH", "length_ang": 1.605, "bond_order": 0.83, "charge": -0.98, "hydrogen_bonds_accepted": 0}, {"atoms": "Si2–O3", "group": "OH", "length_ang": 1.635, "bond_order": 0.75, "charge": -0.92, "hydrogen_bonds_accepted": 0}, {"atoms": "Si2–F4", "group": "F", "length_ang": 1.62, "bond_order": 0.59, "charge": -0.6, "hydrogen_bonds_accepted": 0}, {"atoms": "Si2–O7", "group": "OH", "length_ang": 1.623, "bond_order": 0.78, "charge": -0.95, "hydrogen_bonds_accepted": 0}]}], "barrier": {"at_25_C_kJ_per_mol": {"ωB97M-V": 48.2, "PBE0-D3(BJ)": 52.4, "r²SCAN-D4": 47.8, "LC-ωPBE-D3(BJ)": 50.0, "CCSD(T)": 52.6, "ωB97M-V in C-PCM": 43.6}, "range_over_the_methods_kJ_per_mol": 9.0, "that_range_as_percent_of_ωB97M-V's_barrier": 19, "by_ωB97M-V_it_runs": "from the reactants' complex to saddle 1", "its_parts_by_ωB97M-V_kJ_per_mol": {"energy_in_a_vacuum": 20.2, "the_continuum": 24.6, "zero_point_energy": -2.8, "thermal_enthalpy": -3.8, "minus_T_times_entropy": 10.0}, "the_same_rise_by_the_structures'_B3LYP-D4_kJ_per_mol": 61.4}, "rates": [{"celsius": 25, "barrier_by_ωB97M-V_kJ_per_mol": 48.2, "log10_of_the_rate_per_second_with_1_mol_per_L_of_etchant": {"ωB97M-V": 4.3, "PBE0-D3(BJ)": 3.6, "r²SCAN-D4": 4.4, "LC-ωPBE-D3(BJ)": 4.0, "CCSD(T)": 3.6, "ωB97M-V in C-PCM": 5.2}, "log10_of_the_dilute_rate_constant_from_the_separate_reactants_by_ωB97M-V_L_per_mol_s": "so high that the reactants' meeting would limit it"}, {"celsius": 80, "barrier_by_ωB97M-V_kJ_per_mol": 49.6, "log10_of_the_rate_per_second_with_1_mol_per_L_of_etchant": {"ωB97M-V": 5.5, "PBE0-D3(BJ)": 4.9, "r²SCAN-D4": 5.6, "LC-ωPBE-D3(BJ)": 5.3, "CCSD(T)": 4.9, "ωB97M-V in C-PCM": 6.2}}], "net_reaction": {"about": "That bond's reaction with the neutral reagent, between separate molecules in the continuum with no explicit water, each at 1 mol/L but for water, which is pure. Against eight measured equilibria, ωB97M-V's net reactions are 28 kJ/mol (109%) too favourable for the four in which HF replaces a borate's OH, and 6 (47%) off on average for the rest.", "smiles": "O + O[Si](O)(F)O[SiH3] >> O[SiH3] + O[Si](O)(O)F", "free_energy_at_25_C_kJ_per_mol": {"ωB97M-V": 3.5, "PBE0-D3(BJ)": 3.8, "r²SCAN-D4": 2.5, "LC-ωPBE-D3(BJ)": 5.3, "CCSD(T)": 6.0, "ωB97M-V in C-PCM": 4.3}, "energy_without_thermal_terms_by_ωB97M-V_kJ_per_mol": 18.3}, "other_saddles_or_held_points": {"about": "These are the structures' own B3LYP-D4 energies, with no thermal terms, above the reactants' complex. None is on the paths above.", "list": [{"between": ["the reactants' complex", "a side reaction's product"], "is_a_saddle": true, "energy_kJ_per_mol": 50.6, "changing_bonds_ang": ["O–H 1.04", "Si–O 2.36", "O–H 1.53"]}]}, "starts_in_the_search": 11582, "series": ["Si–OSiH₃, with OH or F on the centre, in which what changes is the number of F groups on the centre", "Si(OH)₂F–OSiH₃ with each etchant"], "structures_ang": {"the separate cluster": ["O -0.941 -0.602 2.108", "Si -0.196 0.343 1.020", "O 1.367 0.497 1.417", "F -0.907 1.789 1.046", "O -0.298 -0.211 -0.478", "Si 0.208 -0.415 -2.037", "H -1.900 -0.738 2.070", "H 1.624 0.772 2.311", "H -0.472 0.583 -2.893", "H -0.159 -1.785 -2.459", "H 1.676 -0.231 -2.105"], "the reactants' complex": ["O -0.803 -1.234 -0.922", "Si -0.618 0.312 -0.727", "O 0.681 0.809 0.149", "F -0.467 1.066 -2.177", "O -1.905 1.090 -0.056", "Si -2.273 2.174 1.121", "O 2.806 -0.894 0.163", "O 1.182 -2.887 -0.690", "H 0.380 -2.265 -0.772", "H 1.487 0.230 0.145", "H -3.729 2.441 1.057", "H -1.531 3.444 0.917", "H -1.932 1.628 2.459", "H 3.457 -0.709 -0.531", "H 0.956 -3.508 0.018", "H 2.310 -1.696 -0.153"], "saddle 1": ["O -0.620 2.392 0.559", "Si 0.637 1.345 0.394", "O 1.272 1.046 -1.079", "F 1.816 2.329 0.970", "O 0.751 0.126 1.478", "Si 0.371 -1.466 1.661", "O -0.118 -0.860 -2.449", "O -1.303 0.150 -0.481", "H -1.394 1.903 0.203", "H 0.834 0.376 -1.662", "H 0.719 -2.240 0.446", "H -1.070 -1.638 1.965", "H 1.166 -1.968 2.806", "H -0.532 -0.533 -3.261", "H -0.730 -0.539 -1.669", "H -1.801 -0.422 0.119"], "intermediate 1": ["O 0.628 1.505 1.069", "Si 0.230 0.939 -0.466", "O -1.309 1.194 -1.101", "F 0.746 2.488 -1.152", "O -0.279 -0.584 0.221", "Si -1.608 -1.511 0.021", "O 1.404 0.157 -1.385", "O 1.650 -1.678 1.835", "H 0.999 2.398 1.046", "H -1.384 2.017 -1.604", "H -1.376 -2.785 0.753", "H -1.864 -1.843 -1.405", "H -2.833 -0.883 0.581", "H 1.928 0.775 -1.915", "H 2.103 -0.927 2.245", "H 0.965 -1.263 1.256"], "saddle 2": ["O -2.196 0.531 -0.198", "Si -0.915 1.478 -0.545", "O -0.125 1.193 -1.960", "F -1.710 2.829 -1.012", "O 0.434 -0.416 0.165", "Si 1.984 -0.848 0.096", "O -0.083 2.131 0.716", "O -1.534 -1.930 0.787", "H -2.053 -0.373 0.175", "H 0.409 0.385 -1.935", "H 2.862 -0.027 0.989", "H 2.556 -0.703 -1.282", "H 2.198 -2.274 0.493", "H 0.455 1.442 1.143", "H -0.658 -1.446 0.616", "H -1.623 -1.974 1.751"], "the products' complex": ["O 1.136 -0.842 0.771", "Si 1.829 0.605 0.807", "O 3.116 0.651 1.815", "F 2.534 0.907 -0.620", "O -1.164 -1.074 -0.172", "Si -1.404 -1.598 -1.679", "O 0.812 1.828 1.128", "O -1.734 1.358 0.556", "H 0.168 -0.961 0.364", "H 2.966 0.494 2.759", "H -2.192 -0.626 -2.500", "H -0.122 -1.829 -2.416", "H -2.154 -2.892 -1.734", "H -0.161 1.712 0.912", "H -1.598 0.408 0.228", "H -2.033 1.859 -0.217"]}, "run_times": ["search by a learned potential (OrbMol-v2) plus a model of solvation, 2 runs (11 to 16 atoms): 97 to 924 s each on 16 vCPUs (AMD EPYC).", "convergence of saddles, with the descents to their ends, by B3LYP-D4 in C-PCM water, in PySCF, 2 runs (16 atoms): 420 to 629 s each on 4 vCPUs (AMD EPYC).", "relaxation of the lowest candidates by B3LYP-D4 in C-PCM water, in PySCF, 8 runs (3 to 16 atoms): 17 to 500 s each on 4 vCPUs (AMD EPYC, Intel Xeon).", "vibrations by B3LYP-D4 in C-PCM water, in PySCF, 5 runs (16 atoms): 175 to 207 s each on 16 vCPUs (AMD EPYC).", "vibrations by B3LYP-D4 in C-PCM water, in PySCF, 5 runs (3 to 11 atoms): 7 to 245 s each on 4 vCPUs (AMD EPYC).", "search by a learned potential (OrbMol-v2) plus a model of solvation, 4 runs (3 to 8 atoms): 10 to 234 s each on 4 vCPUs (AMD EPYC).", "def2-TZVPD single points in PySCF, in four functionals in SMD water, and in ωB97M-V also in C-PCM and a vacuum, 10 runs (3 to 16 atoms): 18 to 354 s each on 4 vCPUs (AMD EPYC, Intel Xeon)."]}